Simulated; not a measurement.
{"step": "SiH3Br* → SiH3* + Br*", "face": "TiSi(210)", "about": "Part of a network of reactions for the thermal atomic layer deposition of TiSi on itself. The slab was cut from the crystal at rev-vdW-DF2's lattice (a = 6.520, b = 3.632, c = 4.994 Å), and is 8.2 Å thick, with its lowest 56% of atoms held and Si outermost. In rev-vdW-DF2 it had the lowest surface energy of 38 endings of 9 low-index faces that aren't polar, each in its smallest cell, at chemical potentials midway between those of the film's equilibria with its two neighbouring solids. In rev-vdW-DF2's tests of this slab with Cl, CO and an adatom, a finer k-mesh than the energies' moved an energy of adsorption by up to 0.005 eV (0.3%), a wider cell (where the site was the same) by 0.006 eV (0.4%), and more held layers by 0.03 eV (1.6%), where the percentages are of those energies' mean size.", "method": "Plane-wave PAW DFT in our DFT code. rev-vdW-DF2 made the structures and vibrations, from starts that learned potentials proposed, and r²SCAN+rVV10, optB88-vdW and RPBE are single points on those structures. optB88-vdW is close kin to rev-vdW-DF2, so their agreement shows little, and RPBE has no dispersion, so it binds large fragments too weakly. A star marks what is adsorbed. Each fragment is alone in its cell on a clean face, where a film that grows is crowded and rough. Energies are electronic, with no zero-point energy unless they say so. The slab is Ti32Si32, with its lowest 36 atoms held, in a cell of 0.97 nm² by 25 Å, with a dipole correction. Its k-mesh is 2×2 shifted for structures and 3×3 shifted for energies, which are extrapolated from a Gaussian smearing of 0.2 eV. Each energy had a search for lower electronic states. rev-vdW-DF2's also tested for a magnet, and the other methods have spin only where it found one. Wavenumbers are with the slab held still, so by the reduced mass the stretch of a bond to one of its atoms is too low, by up to about half where that atom is much the lighter. Reactants and products are each at their lowest found, and apart, from runs that aren't among those timed here. For a metal complex that any cycle doses, a whole silane, H2, O2, O3 and N2O, that is only among the forms in which it lands from the gas. Free molecules and solids were relaxed in rev-vdW-DF2 too, in cells and meshes of their own, and each method has one cutoff for them and the slab. Atoms count as bonded within 1.22 times the sum of their covalent radii plus 0.1 Å, and hollows of different stacking aren't told apart.", "search": "The learned potential PET-MAD began 18 scans and 40 guesses with the bonds half made, and refined the lowest, which it also tried at 24 other places. Another learned potential climbed from 32 copies of the lowest tops. DFT tried 1 of the lowest paths, and a lower one may exist. Moves between sites and conformers are taken to be faster than the step. One calculator jumped between all these structures, which is the likely cause of any warning on its trajectory's energy.", "known_errors": ["Against 15 barriers of small molecules on Ru, Rh, Ir and NiAl, derived from measurements (three are those of functionals that match molecular beams, one of them RPBE), the mean absolute error was 0.41 eV (46% of the mean size) in rev-vdW-DF2, 0.50 (55%) in r²SCAN+rVV10, 0.35 (39%) in optB88-vdW and 0.16 (18%) in RPBE. On average rev-vdW-DF2 put the 7 from the gas 0.56 eV (77%) too low, the 5 splittings on the surface 0.29 eV (31%) too low and the 3 recombinations 0.28 eV (22%) too high. In rev-vdW-DF2, 29 differences between them of over 0.2 eV (0.87 on average) were 58% off, and 86% had the right sign. So rev-vdW-DF2 missed our pass mark (0.2 eV and 25%, with differences under 50% off and 85% right in sign). RPBE met it. Trends between faces are barely tested. No measured case had a halogen, a precursor or a large ligand, or was on Mo or a silicide.", "A random 162 steps were searched again on PET-MAD alone, about three times as hard and from another seed. In rev-vdW-DF2 its top was over 0.1 eV lower (about 14% of a typical barrier) in 24, and that much higher in 11. Only 10 of the lower ones were converged saddles that lead to the products, and those were at most 0.5 eV lower.", "As a test of the program alone, VASP made r²SCAN+rVV10 single points on the same structures for 1099 steps of smaller fragments without spin. Its barriers differed from our DFT code's by a mean 0.004 eV (0.6% of their mean size), and by at most 0.03."], "outcome": "The top is a saddle that was converged on DFT's forces, with a negative curvature along its mode. DFT relaxations from its two sides gave the structures before and after it. Those could stop at 0.05 eV/Å, so either may be a shelf and no true minimum.", "top_above_the_reactants_eV": {"rev-vdW-DF2": 0.02, "r²SCAN+rVV10": 0.02, "optB88-vdW": 0.01, "RPBE": 0.04, "range": "0.03 eV, of values near zero (0.01 eV without RPBE)"}, "top_above_the_free_molecule_eV": {"rev-vdW-DF2": -1.59, "r²SCAN+rVV10": -1.61, "optB88-vdW": -1.49, "RPBE": -0.6, "range": "1.01 eV, 76% of their mean size (0.12 eV without RPBE)", "signs": "agree"}, "reaction_energy_eV": {"rev-vdW-DF2": -0.17, "r²SCAN+rVV10": -0.19, "optB88-vdW": -0.23, "RPBE": -0.24, "range": "0.07 eV, 34% of their mean size (0.06 eV without RPBE)", "signs": "agree"}, "rates": {"about": "By transition-state theory, at kT/h over the highest in free energy of the top and the two sides, with no tunnelling, diffusion or count of equivalent paths. Where two fragments meet, a constant is per site, and is to be multiplied by both coverages. The adsorbate's atoms vibrate harmonically on a rigid slab, with imaginary modes and those under 50 cm⁻¹ raised to that, which understates the entropy of what is loosely bound.", "°C": [200, 300, 400], "forward": {"rev-vdW-DF2_zero_point_change_to_the_top_eV": -0.01, "rev-vdW-DF2_prefactor_over_the_top_at_300_°C_per_s": "3.1e+12", "log10_rate_constant_per_s": {"rev-vdW-DF2": [12.4, 12.4, 12.4], "r²SCAN+rVV10": [12.4, 12.4, 12.4], "optB88-vdW": [12.5, 12.5, 12.5], "RPBE": [12.2, 12.3, 12.3], "range": [0.3, 0.2, 0.2], "range_without_RPBE": [0.1, 0.1, 0.1]}}, "backward": {"rev-vdW-DF2_zero_point_change_to_the_top_eV": -0.01, "rev-vdW-DF2_prefactor_over_the_top_at_300_°C_per_s": "1.8e+12", "log10_rate_constant_per_s": {"rev-vdW-DF2": [10.3, 10.6, 10.9], "r²SCAN+rVV10": [10.0, 10.4, 10.7], "optB88-vdW": [9.8, 10.2, 10.5], "RPBE": [9.3, 9.9, 10.2], "range": [1.0, 0.7, 0.7], "range_without_RPBE": [0.5, 0.4, 0.4]}}, "from_the_gas": {"about": "Of an ideal gas that is trapped at every collision, and then either leaves or takes this step, on 15 sites a nm².", "collisions_per_site_and_s_at_10_Pa": [7700.0, 7000.0, 6400.0], "log10_chance_per_collision": {"rev-vdW-DF2": [0.0, 0.0, 0.0], "r²SCAN+rVV10": [0.0, 0.0, 0.0], "optB88-vdW": [0.0, 0.0, 0.0], "RPBE": [0.0, -0.1, -0.3], "range": [0.0, 0.1, 0.3], "range_without_RPBE": [0.0, 0.0, 0.0]}}}, "in_rev-vdW-DF2": {"apart": {"SiH3Br*": "Si to 1 Si and 2 Ti; H to 1 Ti (×2); Br to 1 Ti", "Br*": "Br to 1 Ti", "SiH3*": "Si to 1 Si and 2 Ti; H to 1 Ti (×2)"}, "along_the_path": {"before": {"eV_against_the_top_on_the_structures_mesh": -0.02, "parting_Si1–Br5_Å": 2.52, "bonded": "Si to 1 Si and 2 Ti; H to 1 Ti (×2); Br to 1 Ti"}, "top": {"eV_against_the_top_on_the_structures_mesh": 0.0, "parting_Si1–Br5_Å": 2.84, "bonded": "Si to 1 Si and 2 Ti; H to 1 Ti (×2); Br to 1 Ti"}, "after": {"eV_against_the_top_on_the_structures_mesh": -0.15, "parting_Si1–Br5_Å": 3.93, "bonded": "Si to 1 Si and 2 Ti; H to 1 Ti (×2); Br to 1 Ti"}}, "at_the_top": {"bonds_to_the_slab_Å": {"Si1–Si(s)": [2.5], "Si1–Ti(s)": [2.53, 2.64], "H2–Ti(s)": [1.84], "H4–Ti(s)": [1.94], "Br5–Ti(s)": [2.6]}, "own_bonds_Å": {"Si1–H2": 1.63, "Si1–H3": 1.49, "Si1–H4": 1.62, "Si1–Br5": 2.84}, "bader_charge_e": -0.79, "bader_charges_e": {"Si1": 1.61, "H2": -0.59, "H3": -0.62, "H4": -0.62, "Br5": -0.57}, "work_function_eV": {"clean": 4.59, "with_it": 4.83}, "d_band_centre_of_the_bonded_atoms_when_clean_eV": 1.03, "largest_move_of_a_slab_atom_Å": 0.25, "wavenumbers_cm-1": "74i 57 106 141 204 290 489 516 558 694 1205 1351 1413 1451 2170", "structure_Å": "Si1 0.00 0.00 1.44; H2 0.24 1.55 0.99; H3 0.55 0.06 2.82; H4 -0.80 -1.41 1.49; Br5 -2.34 1.41 2.20; Ti(s) 0.26 1.15 -0.80; Ti(s) -0.37 -1.93 -0.32; Si(s) 1.88 -0.77 -0.02; Ti(s) -2.65 2.41 -0.17"}}, "doubts": ["Some of these results are doubtful; see the notes after them."], "notes_on_the_results": {"doubts": ["On PET-MAD the molecule broke as it landed in 6 of 40 tries, so it probably also has a faster way to split than this one."]}, "run_times": ["a search for a fragment's poses with the learned potential PET-MAD (69 atoms): 254 s on 16 vCPUs (Intel Xeon).", "a search for a step's saddles with the learned potential PET-MAD (69 atoms): 408 s on 16 vCPUs (AMD EPYC).", "rev-vdW-DF2 search for a saddle and its ends in our DFT code, with the learned potential PET-MAD choosing the steps (69 atoms): 180 s on 16 vCPUs (AMD EPYC).", "rev-vdW-DF2 relaxation of a slab in our DFT code (64 atoms): 52 s on 16 vCPUs (Intel Xeon).", "rev-vdW-DF2 single point on a slab in our DFT code, with a search for lower electronic states, 3 runs (64 to 69 atoms): 60 to 227 s each on 16 vCPUs (AMD EPYC, Intel Xeon).", "r²SCAN+rVV10 single point on a slab in our DFT code, with a search for lower electronic states, 2 runs (64 to 69 atoms): 199 to 346 s each on 16 vCPUs (Intel Xeon).", "optB88-vdW single point on a slab in our DFT code, with a search for lower electronic states, 2 runs (64 to 69 atoms): 57 to 72 s each on 16 vCPUs (AMD EPYC, Intel Xeon).", "RPBE single point on a slab in our DFT code, with a search for lower electronic states, 2 runs (64 to 69 atoms): 24 to 32 s each on 16 vCPUs (AMD EPYC, Intel Xeon).", "searches for saddles and their ends with a learned potential, and not DFT (69 atoms): 18 s on one shared H100.", "rev-vdW-DF2 force constants of an adsorbate by finite differences in our DFT code (69 atoms): 571 s on 16 vCPUs (Intel Xeon)."]}